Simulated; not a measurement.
{"formula": "SrTiOsO6", "space_group": "C2", "property": "Mössbauer parameters", "of": {"nucleus": "189Os"}, "method": {"name": "r²SCAN", "program": "dft", "known_error": "In our tests its isomer shifts missed 5 measured ones by 0.18 mm/s on average, of a range of 5.3."}, "notes": ["The parameters are for atoms at rest. They are calculated with harder PAW data than usual. Velocities are for the γ ray of 36.2 keV. The coupling is eQVzz, for the ground level's tabulated quadrupole moment Q of +860 mb (Stone, IAEA, INDC(NDS)-0833, 2021).", "The hyperfine field rests on the calculated magnetic order, leaves out its orbital and dipolar parts, which can be as large, and isn't given as a value. It has hardly been tested at this nucleus, and may be several times off.", "The isomer shift is against a source of ¹⁸⁹Ir, from the density at the nucleus by a straight line that is fitted to the measured shifts of 5 sites. So few sites, none of them in an alloy, make the known error itself unsure, and three of them are complex ions, which we calculated in salts of our own choice. We haven't compared this nucleus's calculated couplings with measured ones.", "Spin–orbit coupling is left out, which can move the gradients at and beside Os. In our tests it moved some heavy elements' by next to nothing, and Bi's in Bi₂Se₃ by over half.", "The gradients are those of the magnetic state, whose order, uneven filling of the orbitals or slight distortion can give a site a gradient or an asymmetry that the structure's symmetry forbids.", "The gradient at Os depends on how its open d shell is filled, which spin–orbit coupling, left out here, can change. In our tests on four salts of Fe with nearly degenerate d orbitals, the splittings were mostly 1.6 to 3 times too large.", "Where the asymmetry is near 1, the signs and Vzz's axis say little.", "The remaining notes are on the crystal's structure and ground state.", "The magnetic orders were compared without spin–orbit coupling, which is strong on Os, and can change which is lowest.", "r²SCAN can choose the wrong magnetic order, or give one to a crystal that really has none."], "caution": "The crystal's structure or ground state is in some doubt; see the notes after the results.", "values": {"sites": {"Os": {"isomer_shift_mm_per_s": -1.01, "contact_hyperfine_field_T": null}}}, "structure": {"cell": {"a": 11.852, "b": 8.959, "c": 5.174, "beta": 115.56}, "sites": [["Sr", "2a", 0, 0, 0], ["Sr", "2b", 0, 0.4876, 0.5], ["Ti", "4c", 0.2306, 0.8296, 0.7146], ["Os", "4c", 0.2486, 0.1629, 0.764], ["O", "4c", 0.1443, 0.9992, 0.5215], ["O", "4c", 0.1473, 0.6797, 0.4551], ["O", "4c", 0.149, 0.8117, 0.962], ["O", "4c", 0.1497, 0.1897, 0.9524], ["O", "4c", 0.1507, 0.5046, 0.0423], ["O", "4c", 0.1553, 0.3033, 0.4689]], "relaxed_in": "r²SCAN", "starting_structure": "a calculated one, made by putting other elements into a structure from the Materials Project or the Crystallography Open Database and relaxing it with the learned potential PET-OMat"}, "ground_state": {"method": "r²SCAN", "program": "dft", "energy_above_hull_meV_per_atom": 24, "magnetic_order": "antiferromagnetic", "kind_of_order_is_decided_in_this_method": false}, "notes_on_the_results": {"notes": ["At Os the calculation gives a contact hyperfine field of size 73.3 T.", "By Löwdin's projections, Os's d orbitals hold 5.56 electrons, and dxy + dx²−y² − (dxz + dyz)/2 − dz² is +0.18, with z along the axis of Vzz. These counts move charge from anions to cations, so they compare only between sites with like neighbours, and to about 0.03 electron. A positive imbalance makes Vzz more positive, but uneven p orbitals, which aren't counted, often outweigh it.", "The remaining notes are on the crystal's structure and ground state.", "The crystal's relaxation began in space group P312 with 9 atoms in the primitive cell, and didn't keep that symmetry.", "The magnetic order is undecided, since the lowest states are too close to rank with confidence.", "The gap depends on the order: in r²SCAN and on the same k-points, another state, with a net moment of 2.0 μB per formula unit, has a gap that is 0.17 eV narrower.", "Against the structure on which the magnetic orders were first compared, the lowest one's relaxation shifts atoms by up to 0.22 Å.", "Without a U, the gap in r²SCAN of a compound with moments on an open d shell can be several times too narrow."]}, "run_times": {"this_property": ["r²SCAN single point with electric field gradients (36 atoms, 75 k-points, spin-polarised, 800 eV cutoff): 2.3 min on 16 vCPUs (Intel Xeon).", "r²SCAN single point (36 atoms, 75 k-points, spin-polarised): 1.7 min on 16 vCPUs (Intel Xeon).", "Together these used 64 vCPU-minutes."]}}